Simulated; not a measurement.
{"formula": "MnCr2S4", "space_group": "Fd-3m", "property": "sound speeds, the Debye temperature, and rough estimates of the thermal conductivity", "method": {"name": "Christoffel's equation for sound, starting from the crystal as relaxed in PBE", "program": "dft", "run_in": "PBE", "by_quantity": ["Debye temperature, longitudinal speed of sound, transverse speed of sound: PBE, from the elastic constants"], "in_general": "The elastic constants, from strained cells in the ground state's own method, give the speeds and the Debye temperature. Cahill's model gives the conductivity of a glass, and Slack's formula a rough one for the crystal, with no scattering calculated and the anharmonicity guessed from Poisson's ratio. In our test on 51 measured crystals, with r²SCAN's elastic constants, Slack's was typically off by a factor of 2.6, either way. The ground state's own program gives the stresses. Our own scripts fit the elastic constants to them, and apply the published formulas."}, "structure": {"origin_choice": 2, "cell": {"a": 10.043}, "sites": [["Mn", "8a", 0.125, 0.125, 0.125], ["Cr", "16d", 0.5, 0.5, 0.5], ["S", "32e", 0.2612, 0.2612, 0.2612]], "relaxed_in": "PBE", "starting_structure": "a measured one from the Crystallography Open Database"}, "values": {"longitudinal_sound_speed_of_a_polycrystal_in_km/s": 5.77, "shear_sound_speed_of_a_polycrystal_in_km/s": 3.04, "Debye_mean_of_the_sound_speeds_in_km/s": 3.38, "highest_sound_speed_in_any_direction_in_km/s": 5.97, "lowest_sound_speed_in_any_direction_in_km/s": 2.66, "acoustic_impedance_of_a_polycrystal_in_MRayl": 21.7, "Debye_temperature_from_the_elastic_constants_in_K": 384, "least_lattice_thermal_conductivity_at_300_K_by_Cahill's_model_in_W/(m_K)": 0.85, "lattice_thermal_conductivity_at_300_K_by_Slack's_formula_in_W/(m_K)": 3.2}, "notes_on_the_results": {"notes": ["Sound, from the elastic constants by the DFT code's PBE: in a polycrystal 5.77 km/s lengthwise and 3.04 in shear, from a bulk modulus of 78.9 GPa, a shear modulus of 34.7 GPa and a density of 3.77 g/cm³. Its acoustic impedance is 21.7 MRayl.", "The three waves' speeds in km/s are 5.52, 3.32 and 3.32 along a. Over all directions they range from 2.66 to 5.97.", "Debye temperature: 384 K, from a mean speed of 3.38 km/s, which is over the single crystal's directions and weights the slowest waves most.", "Cahill's model gives 0.85 W/(m K) at 300 K for the conductivity that its lattice would have as a glass, which is roughly the least that it could have.", "Slack's formula gives 3.2 W/(m K) at 300 K, for 14 atoms in the primitive cell and a Grüneisen parameter of 1.82, which is only guessed from Poisson's ratio, 0.31. No scattering of phonons was calculated."]}, "run_times": {"this_calculation": ["PBE relaxation in a fixed cell for the elastic constants, 3 runs (14 atoms, 10×10×10 k-mesh, spin-polarised): from 12 s (1 step) to 5.2 min (5 steps) on 16 vCPUs, summing to 9.7 min."]}}